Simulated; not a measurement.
{"formula": "PdRhO4", "space_group": "P2_1/c", "property": "magnetocrystalline anisotropy and orbital moments", "method": {"name": "r²SCAN with spin–orbit coupling, by second variation with a local stand-in for r²SCAN's exchange–correlation kernel in the spins' response", "program": "dft", "known_error": "On 20 ferromagnetic metals in our tests, given their measured structures and orders, it had the measured easy direction for 15 and the anisotropy constant within a factor of two for 10, but another order can reverse its sign."}, "notes": ["These values belong to the calculated collinear order, which may well not be the real one, and another order would have others.", "The finest k-mesh has 2,800 points, with 78 empty bands and a smearing of 0.1 eV.", "An element's sites are numbered as they come in the structure.", "The remaining notes are on the crystal's structure and ground state.", "Without a U, r²SCAN can turn an insulating oxide or halide with moments into a metal.", "r²SCAN can give a metal moments that are too large, or that the real one lacks, and can choose the wrong order."], "caution": "The crystal's structure or ground state is in some doubt; see the notes after the results.", "values": {"anisotropy_constant_MJ_per_m3": null}, "structure": {"cell": {"a": 5.546, "b": 4.389, "c": 5.552, "beta": 112.6}, "sites": [["Pd", "2a", 0, 0, 0], ["Rh", "2d", 0.5, 0, 0.5], ["O", "4e", 0.1777, 0.2387, 0.3253], ["O", "4e", 0.3342, 0.7293, 0.6677]], "relaxed_in": "r²SCAN", "starting_structure": "a calculated one from the Alexandria database"}, "ground_state": {"method": "r²SCAN", "program": "dft", "energy_above_hull_meV_per_atom": 11, "magnetic_order": "ferromagnetic", "kind_of_order_is_decided_in_this_method": false}, "notes_on_the_results": {"notes": ["None of the figures below is given as a value, since it is an oxide or a halide that comes out as a metal, which is often false and then spoils the anisotropy.", "Spin–orbit coupling is added to the collinear state by second variation. In r²SCAN the spin moments within atomic spheres are Rh 0.44, O1 0.06, O2 0.16 μB. The net spin moment gives μ₀M = 0.19 T.", "The easiest direction comes out as b. Spins along [1 0 0.91] cost 0.079 meV per magnetic atom more, and along [−0.82 0 1], the hardest, 0.957. The barrier between the first two is K = 0.203 MJ/m³, to within about 0.045 from the k-points and their smearing.", "Orbital moments within atomic spheres, in second variation, with the spins along b and then along [1 0 0.91], and positive where parallel to the atom's spin: Rh 0.016 and 0.043; O1 0.002 and 0.003; O2 0.003 and 0.008 μB.", "The remaining notes are on the crystal's structure and ground state.", "The magnetic order is undecided, since the lowest states are too close to rank with confidence.", "The ground state leaves out spin–orbit coupling, which is strong on Rh, and can change or remove the moments, and with them the order and any gap."]}, "run_times": {"this_property": ["r²SCAN single point with force-theorem magnetic anisotropy, 2 runs (12 atoms, 350 k-points, spin-polarised): 44 s and 2.9 min (2,800-point k-mesh for the non-self-consistent bands) on 16 vCPUs (AMD EPYC).", "pymatgen, Ewald sums of magnetic dipoles: 1 s on 4 vCPUs (AMD EPYC).", "Together these used 58 vCPU-minutes."]}}